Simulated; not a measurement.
{"formula": "SrAg2SnS4", "space_group": "I222", "property": "refractive index and optical absorption", "method": {"name": "r²SCAN by independent particles, moved to HSE06's gap, without excitons, local fields, phonons or spin–orbit coupling", "program": "dft", "known_error": "In our tests on 54 crystals with direct gaps over 1.2 eV, it missed the refractive index measured below the gap by 3% on average, while Abbe numbers were about a quarter too high, and absorption near the edge was often only half the measured."}, "notes": ["The onsets share the error of HSE06's gap. In our tests on 80 compounds of Cu or Ag, HSE06 missed the measured gap by 0.35 eV on average, and was usually too narrow.", "Coordinates of k are in the reciprocal axes of the conventional cell.", "The remaining notes are on the crystal's structure and ground state.", "r²SCAN puts Cu's and Ag's filled d levels too high, so such a compound's gap is typically 0.6 to 1.1 eV too narrow, and can close."], "caution": "Some of these results are doubtful; see the notes after them.", "values": {"refractive_index_at_long_wavelengths": 2.46, "electronic_permittivity": 6.07, "refractive_index_at_589_nm": 2.67, "refractive_index_at_589_nm_by_polarisation": {"along a": 2.76, "along b": 2.74, "along c": 2.5}, "birefringence_at_long_wavelengths": 0.187, "birefringence_at_589_nm": 0.262, "abbe_number": null, "onset_of_direct_absorption_at_1_per_μm_eV": 2.52, "onset_above_band_gap_eV": 1.41, "onset_of_direct_absorption_at_10_per_μm_eV": 2.98, "direct_absorption_at_589_nm_per_μm": 0.17, "efficiency_of_an_ideal_solar_cell_0.5_μm_thick_by_direct_absorption_percent": 5.8}, "structure": {"cell": {"a": 6.9, "b": 7.125, "c": 7.824}, "sites": [["Ag", "4i", 0, 0, 0.3083], ["Sr", "2b", 0.5, 0, 0], ["Sn", "2d", 0, 0.5, 0], ["S", "8k", 0.202, 0.306, 0.8227]], "relaxed_in": "r²SCAN", "starting_structure": "a calculated one, made by putting other elements into a structure from the Materials Project or the Crystallography Open Database and relaxing it with the learned potential PET-OMat"}, "ground_state": {"method": "r²SCAN", "program": "dft", "energy_above_hull_meV_per_atom": 0, "magnetic_order": "none"}, "notes_on_the_results": {"notes": ["Every transition is moved up by 0.64 eV, which makes the least direct gap 1.85 eV, as in HSE06. The band gap in HSE06 is 1.11 eV, and without phonons nothing is absorbed between the two.", "The transition across r²SCAN's least direct gap, at the zone-boundary point k = (0, 0, 1), is weak: its Kane energy 2|p|²/m is 0.06 eV, as a mean over polarisations (0.00 along a, 0.00 along b and 0.18 along c). The first transition at that point whose mean Kane energy is 1 eV or more lies 1.33 eV higher.", "Direct absorption that is under 1 per μm, but can still matter in a thick piece, begins at the least direct gap of 1.85 eV.", "Some polarisation reaches 1 per μm at 2.38 eV, and at 2.65 eV all of them do, a spread of 0.27 eV. By axis, it is first reached at 2.38 eV along a, 2.64 eV along b and 2.65 eV along c.", "Up to 9 eV, the mean ε₂, smoothed, has peaks of 6.2 at 3.9 eV, 5.9 at 4.4 eV, 6.5 at 5.0 eV and 8.0 at 6.5 eV.", "Light of 589 nm lies above the direct gap, so the index there is the real part of a complex one, which we haven't tested and which can change fast with the wavelength. The mean index rises by 0.2143 from 656 to 486 nm, for an Abbe number of 7.8, which doesn't count, since the crystal absorbs at or near those wavelengths.", "Sunlight (AM1.5G) offers 44.0 mA/cm² above the band gap of 1.11 eV, of which a film 500 nm thick on a mirror, with no reflection at its front, absorbs 8.1 by direct transitions. With only the radiative loss of a perfect absorber with that gap, a film's efficiency would be 5.8%. With so indirect a gap a real film also absorbs with a phonon's help, as silicon does, and could be far more efficient."]}, "run_times": {"this_property": ["HSE06 single point (8 atoms, 96 k-points): 17 s on 16 vCPUs (AMD EPYC).", "r²SCAN single point with independent-particle optics, 2 runs (8 atoms, 192 k-points): 19 s (1 k-point for the optics, 18 empty bands) and 5.1 min (41 empty bands) on 4 vCPUs (AMD EPYC).", "Together these used 26 vCPU-minutes."]}}